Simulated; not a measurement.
{"formula": "Rb3LaCe2Te6", "space_group": "C2/m", "property": "magnetic ordering temperature, exchange couplings and magnons", "method": {"name": "r²SCAN+rVV10 fit to collinear orders' energies, with a classical Monte Carlo", "program": "The DFT code and UppASD 6.0.2", "known_error": "Our tests had too few crystals with such spins to give its error."}, "notes": ["The couplings are from the energies of collinear orders, with the relaxed crystal held. 16 runs were made, in cells of up to 24 atoms. The k-meshes have 12 to 27 points.", "The Curie–Weiss temperature is much rougher than an ordering temperature, and can have the wrong sign where couplings compete.", "With the same couplings, quantum spins S would have mean-field and Curie–Weiss temperatures (S + 1)/S times as large as these classical ones.", "The remaining notes are on the crystal's structure and ground state.", "r²SCAN leaves the 4f electron of trivalent Ce at the Fermi level, which can make an insulator a metal. A partly filled 4f shell has several states in r²SCAN, and a calculation can end in one that is up to 0.1 eV per atom above the lowest.", "r²SCAN+rVV10 can choose the wrong magnetic order, or give one to a crystal that really has none."], "caution": "Some of these results are doubtful; see the notes after them.", "values": {"neel_temperature_K": null}, "structure": {"cell": {"a": 8.115, "b": 14.056, "c": 8.835, "beta": 107.83}, "sites": [["Rb", "2a", 0, 0, 0], ["Rb", "4g", 0, 0.3339, 0], ["La", "2d", 0, 0.5, 0.5], ["Ce", "4h", 0, 0.1667, 0.5], ["Te", "4i", 0.2339, 0, 0.7086], ["Te", "8j", 0.2374, 0.3322, 0.7088]], "relaxed_in": "r²SCAN+rVV10", "starting_structure": "a calculated one from the Alexandria database"}, "ground_state": {"method": "r²SCAN+rVV10", "program": "dft", "energy_above_hull_meV_per_atom": 0, "magnetic_order": "antiferromagnetic"}, "notes_on_the_results": {"notes": ["Those differ slightly, which adds to the error of any difference between the runs, and can by itself fail a check.", "Because of the f moments of Ce, none of the figures below is given as a value.", "They are fitted to E = −Σ J e·e over pairs of unit vectors, so a positive J favours parallel spins. There are 7 couplings, out to 9.4 Å, which take in those of longer bonds. Of the couplings, 2 are too small to tell from none, and taken as none. The fit has no separate term for one bond within that reach, at 9.37 Å, so its coupling is either missing or taken in by others. The fit misses the energies by 0.01 meV per spin, where those energies span 0.88 meV per spin. The spins are Ce 1.0 μB, by the orders' net moments. Spin–orbit coupling is left out, and the functional describes the f moments of Ce badly, so what follows may be far from the truth.", "The chief couplings in meV, each with the first atom's number of such neighbours and how their spins lie: Ce–Ce −0.25 (3 at 4.69 Å, opposed), +0.01 (6 at 8.12 Å, parallel), −0.10 (1 at 9.37 Å, opposed).", "All of one atom's couplings add up to: Ce +0.93 meV. In such a sum each counts as positive where it favours this order. In the model, parallel spins lie 0.86 meV per spin above this order, with the structure held.", "In the model this order is stable against every small turn, so no spiral, canting or other order lies lower.", "In a classical Monte Carlo (UppASD) it orders at 1.6 K, against 3.6 K in mean field. In one direction its order has next to no stiffness, since its layers or chains are hardly coupled or since couplings cancel, and a lone layer or chain of such spins never quite orders. So the Monte Carlo's figure is only an estimate: the temperature at which the order spreads across the finite sample that was simulated, or across one of its layers. Whether and where the real crystal orders would depend on its anisotropy and on quantum fluctuations, which are left out. The Curie–Weiss temperature is −3.1 K for these classical spins.", "Magnons, by UppASD's linear spin-wave theory without anisotropy: their band is 1.9 meV wide, and long waves travel at 1.2 km/s in the fastest direction. The long waves' speed in the slowest direction couldn't be settled.", "The remaining notes are on the crystal's structure and ground state.", "Beside the open 4f shell of trivalent Ce, the gap in r²SCAN+rVV10 usually opens at the 4f levels, and one of this size was typically a third of HSE06's in our tests."]}, "run_times": {"this_property": ["r²SCAN+rVV10 single point, 2 runs (12 atoms, 3×3×3 k-mesh, spin-polarised): 2.3 to 3.5 min each on 4 vCPUs (Intel Xeon).", "r²SCAN+rVV10 single point, 9 runs (24 atoms, 12 k-points, spin-polarised): 79 s to 2.4 min each on 16 vCPUs (Intel Xeon), summing to 18 min.", "r²SCAN+rVV10 single point, 5 runs (24 atoms, 12 k-points, spin-polarised): 29 to 53 s each on 16 vCPUs (Intel Xeon), summing to 3.2 min.", "UppASD, classical Heisenberg Monte Carlo temperature scan with the model's ground state and spin waves (2 spins and 10 couplings per cell, supercells of some thousands of spins): 21 s on 16 vCPUs (Intel Xeon).", "Together these used 6.1 vCPU-hours."]}}